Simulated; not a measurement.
{"formula": "Sr3CoRuO6", "space_group": "C2/c", "property": "Mössbauer parameters", "of": {"nucleus": "99Ru"}, "method": {"name": "r²SCAN", "program": "dft", "known_error": "In our tests its isomer shifts missed 11 measured ones by 0.06 mm/s on average, of a range of 1.9."}, "notes": ["The parameters are for atoms at rest. Velocities are for the γ ray of 89.4 keV. They are calculated without the U, on the structure and in the magnetic order that r²SCAN+U gave. The coupling is eQVzz, for the excited level's tabulated quadrupole moment Q of +231 mb (Stone, IAEA, INDC(NDS)-0833, 2021).", "The hyperfine field rests on the calculated magnetic order, leaves out its orbital and dipolar parts, which can be as large, and isn't given as a value. In our tests on two oxides, with parallel spins, it was 0.9 and 2.9 times the measured one.", "The isomer shift is against Ru metal, from the density at the nucleus by a straight line that is fitted to the measured shifts of 11 sites. Four of those are complex ions, which we calculated in salts of our own choice. We haven't compared this nucleus's calculated couplings with measured ones.", "The gradients are those of the magnetic state, whose order, uneven filling of the orbitals or slight distortion can give a site a gradient or an asymmetry that the structure's symmetry forbids.", "The gradient at Ru depends on how its open d shell is filled, which spin–orbit coupling, left out here, can change. In our tests on four salts of Fe with nearly degenerate d orbitals, the splittings were mostly 1.6 to 3 times too large.", "The remaining notes are on the crystal's structure and ground state.", "r²SCAN+U can choose the wrong magnetic order, or give one to a crystal that really has none."], "caution": "The crystal's structure or ground state is in some doubt; see the notes after the results.", "values": {"sites": {"Ru": {"isomer_shift_mm_per_s": -0.22, "quadrupole_coupling_mm_per_s": 0.82, "Vzz_1e21_V_per_m2": 10.6, "asymmetry": 0.54, "contact_hyperfine_field_T": null}}}, "structure": {"cell": {"a": 9.112, "b": 9.638, "c": 6.797, "beta": 92.64}, "sites": [["Sr", "4e", 0, 0.1148, 0.25], ["Sr", "8f", 0.1832, 0.4323, 0.3898], ["Co", "4e", 0, 0.7638, 0.25], ["Ru", "4c", 0.25, 0.25, 0], ["O", "8f", 0.0696, 0.3484, 0.0548], ["O", "8f", 0.1223, 0.0869, 0.9082], ["O", "8f", 0.2144, 0.3141, 0.7143]], "relaxed_in": "r²SCAN+U (U = 2.3 eV on Co)", "starting_structure": "a calculated one from the Materials Project"}, "ground_state": {"method": "r²SCAN+U", "program": "dft", "energy_above_hull_meV_per_atom": 0, "magnetic_order": "antiferromagnetic"}, "notes_on_the_results": {"notes": ["At Ru the calculation gives a contact hyperfine field of size 35.6 T.", "By Löwdin's projections, Ru's d orbitals hold 6.29 electrons, and dxy + dx²−y² − (dxz + dyz)/2 − dz² is +0.55, with z along the axis of Vzz. These counts move charge from anions to cations, so they compare only between sites with like neighbours, and to about 0.03 electron. A positive imbalance makes Vzz more positive, but uneven p orbitals, which aren't counted, often outweigh it.", "The remaining notes are on the crystal's structure and ground state.", "The crystal's relaxation began in space group P-1 with 22 atoms in the primitive cell, and ended within 0.03 Å of the higher symmetry of space group C2/c.", "The electrons with a U may settle in several states, and this is the lowest that a search found in this cell.", "The crystal has moments on Ru, which has no U, and in our tests on such compounds the gap in r²SCAN+U was typically a third of HSE06's.", "The ground state leaves out spin–orbit coupling, which is strong on Ru, and can change or remove the moments, and with them the order and any gap."]}, "run_times": {"this_property": ["r²SCAN single point, 3 runs (44 atoms, spin-polarised): from 43 s (16 k-points) to 2.6 min (64 k-points) on 16 vCPUs (AMD EPYC), summing to 5.6 min.", "r²SCAN single point with electric field gradients (44 atoms, 64 k-points, spin-polarised): 2.4 min on 16 vCPUs (AMD EPYC).", "Together these used 2.1 vCPU-hours."]}}